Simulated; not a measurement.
{"formula": "Ta2Sb5S12", "space_group": "C2/m", "property": "Bader charges", "method": {"name": "r²SCAN+rVV10, with Bader's analysis of the density", "program": "our DFT code", "known_error": "In our tests on over 100 crystals, our DFT code's and VASP's mean charges of an element differed by 0.01 e in the median, and by about 0.3 e at most, in perchlorates, where our DFT code's match a calculation with all the electrons."}, "notes": ["Sites are numbered by element in the order of the structure's list, and are given only where an element's atoms differ by 0.05 e or more.", "A Bader charge is not an oxidation state: in a salt it's usually smaller, and in an alloy it also counts how the atoms share the space.", "Our own script averages the atoms' charges, and gives any maximum of the density on a bond between two like atoms of a non-metal or metalloid to those atoms.", "Electrons between the atoms, as in an electride, count as an atom's unless the density has a maximum there.", "The values leave out spin–orbit coupling."], "values": {"mean_charges_e": {"Ta": 2.1, "Sb": 1.31, "S": -0.89}, "charges_of_unlike_sites_e": {"Sb1": 1.39, "Sb2": 1.24, "Sb3": 1.33, "S1": -0.97, "S2": -0.93, "S3": -0.9, "S4": -0.83}, "mean_basin_volumes_Å3": {"Ta": 12.2, "Sb": 21.3, "S": 26.4}}, "structure": {"cell": {"a": 19.659, "b": 6.989, "c": 6.548, "beta": 95.47}, "sites": [["Ta", "4g", 0, 0.2444, 0], ["Sb", "2c", 0, 0, 0.5], ["Sb", "4i", 0.1956, 0, 0.577], ["Sb", "4i", 0.3304, 0, 0.0105], ["S", "4i", 0.0727, 0, 0.1802], ["S", "4i", 0.4309, 0, 0.8045], ["S", "8j", 0.0747, 0.2567, 0.7269], ["S", "8j", 0.2274, 0.2545, 0.2467]], "relaxed_in": "r²SCAN+rVV10", "starting_structure": "a calculated one from the Alexandria database"}, "ground_state": {"method": "r²SCAN+rVV10", "program": "our DFT code", "energy_above_hull_meV_per_atom": 109, "magnetic_order": "none"}, "run_times": {"this_property": ["Our DFT code, r²SCAN+rVV10 single point with Bader charges (19 atoms, 192 k-points): 32 s on 16 vCPUs (AMD EPYC)."]}}